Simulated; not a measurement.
{"material": "amorphous Tb₀.₈Ge₀.₂O₁.₁₆N₀.₂₉ on 4H-SiC", "family": "amorphous insulators on GaN and silicon carbide", "design": {"channel": "4H-SiC", "host": "Tb", "guest": "Ge", "share": 0.2, "nitrogen": 0.2}, "what": "one periodic stack of amorphous Tb₀.₈Ge₀.₂O₁.₁₆N₀.₂₉ and 4H-SiC(0001), with two interfaces", "formula": "Tb32C120Ge8H24N14O55Si120", "method": "Quenched from the melt with the learned potential PET-MAD, and partly relaxed in r²SCAN (our DFT code) with the channel's inner planes held. The barriers use this stack's line-up, HSE06 edges for the channel, and dielectric-dependent PBE0 edges for the vibrating glass. The channel is two mirrored halves, whose backs are capped with hydrogen and face each other across a gap.", "check_against_measurements": {"summary": "Barriers for holes were compared with 18 photoemission values from three groups, mostly of simple oxides on GaN. A change of insulator within one group's values was 0.63 eV off, against 1.03 eV for predicting no change, but among the metal oxides alone it was hardly better than predicting no change. Barriers for electrons failed the same check (1.6 eV off, no better than no change), and oxynitrides, the interface's own dipole and the other properties are unchecked.", "properties": {"barrier for holes": {"bar": "missed, with an error in a change of 0.63 eV, where 0.5 was allowed and predicting no change gives 1.03", "least_change_taken_as_resolved": "0.65 eV"}}, "failed": {"barrier for electrons": "an error in a change of 1.63 eV, against a bar of 0.50 and 1.60 for predicting no change"}}, "known_limit": "Against 12 measured cases on GaN and SiC, ten of this method's conduction edges were within about 0.8 eV, as often high as low. MgO's was about 3 eV too low, and that of an oxide of Al and Ti 1.5 eV too high. So a change in the barrier for electrons between insulators was no better than predicting none. Where our DFT code holds a lanthanide's 4f shell in the core, it uses pslibrary's PAW files with an added f projector. That projector was set by agreement with VASP, so a repeat in VASP isn't wholly independent.", "caveats": ["The learned potential treated Tb as Y. DFT has Tb with its 4f shell in the core, so the edges leave out any 4f levels.", "By our own rule, a cell is partly crystallised if its cations' strongest Bragg peak is over half a perfect crystal's. Glassy ones have 0.15 to 0.4 of it, and some lie between.", "The hybrid's gaps of these glasses can miss those of real films by about 2 eV either way. Silica's is 9.9 eV against a measured 8.9 (Afanas'ev and Stesmans, 2000), and MgO's barriers on GaN are 2.3 eV for holes and 0.1 for electrons, against a measured 1.2 and 2.8 (Supardan and colleagues, 2019)."], "quench_ps": 13.8, "partly_crystallised": false, "strongest_bragg_peak_of_the_cations": 0.227, "barriers_ev": {"electrons": null, "holes": null}, "r2scan_gap_at_one_k_point_ev": 0.073, "largest_force_left_ev_angstrom": 0.091, "structure_from_learned_potential": {"lattice_angstrom": [[9.228, 5.328, 0.0], [-9.228, 5.328, 0.0], [0.0, 0.0, 46.355]], "sites_fractional": [["Si", 0.0029, 0.5033, 0.5892], ["Si", 0.172, 0.837, 0.5915], ["Si", 0.002, 0.0017, 0.5933], ["Si", 0.1639, 0.3365, 0.5941], ["Si", 0.3364, 0.6736, 0.5901], ["Si", 0.334, 0.1706, 0.593], ["Si", 0.501, 0.5025, 0.5917], ["Si", 0.67, 0.8391, 0.5941], ["Si", 0.5013, 0.0044, 0.5904], ["Si", 0.6682, 0.3369, 0.5914], ["Si", 0.837, 0.6672, 0.596], ["Si", 0.8319, 0.1731, 0.5917], ["C", 0.1691, 0.6709, 0.5762], ["C", 0.3348, 0.0053, 0.5774], ["C", 0.1673, 0.1696, 0.5789], ["C", 0.3335, 0.5023, 0.5781], ["C", 0.5044, 0.8386, 0.5771], ["C", 0.5004, 0.3355, 0.5778], ["C", 0.6703, 0.6699, 0.5793], ["C", 0.8361, 0.0047, 0.5788], ["C", 0.6664, 0.1707, 0.5768], ["C", 0.8338, 0.5031, 0.5777], ["C", 0.0009, 0.8342, 0.579], ["C", 0.0004, 0.3352, 0.5768], ["Si", 0.1671, 0.6676, 0.5365], ["Si", 0.3332, 0.0011, 0.5372], ["Si", 0.1665, 0.167, 0.5381], ["Si", 0.3331, 0.4999, 0.5376], ["Si", 0.5013, 0.8342, 0.5371], ["Si", 0.4998, 0.3334, 0.5374], ["Si", 0.6679, 0.6676, 0.5383], ["Si", 0.8339, 0.0006, 0.538], ["Si", 0.6668, 0.1674, 0.5369], ["Si", 0.8329, 0.501, 0.5374], ["Si", 0.9994, 0.8331, 0.5381], ["Si", 0.0002, 0.333, 0.537], ["C", 0.1667, 0.5, 0.5234], ["C", 0.3333, 0.8333, 0.5234], ["C", 0.1667, 1.0, 0.5234], ["C", 0.3333, 0.3333, 0.5234], ["C", 0.5, 0.6667, 0.5234], ["C", 0.5, 0.1667, 0.5234], ["C", 0.6667, 0.5, 0.5234], ["C", 0.8333, 0.8333, 0.5234], ["C", 0.6667, 1.0, 0.5234], ["C", 0.8333, 0.3333, 0.5234], ["C", 0.0, 0.6667, 0.5234], ["C", 0.0, 0.1667, 0.5234], ["Si", 0.1667, 0.5, 0.4826], ["Si", 0.3333, 0.8333, 0.4826], ["Si", 0.1667, 1.0, 0.4826], ["Si", 0.3333, 0.3333, 0.4826], ["Si", 0.5, 0.6667, 0.4826], ["Si", 0.5, 0.1667, 0.4826], ["Si", 0.6667, 0.5, 0.4826], ["Si", 0.8333, 0.8333, 0.4826], ["Si", 0.6667, 1.0, 0.4826], ["Si", 0.8333, 0.3333, 0.4826], ["Si", 0.0, 0.6667, 0.4826], ["Si", 0.0, 0.1667, 0.4826], ["C", 0.1667, 0.6667, 0.4689], ["C", 0.3333, 0.0, 0.4689], ["C", 0.1667, 0.1667, 0.4689], ["C", 0.3333, 0.5, 0.4689], ["C", 0.5, 0.8333, 0.4689], ["C", 0.5, 0.3333, 0.4689], ["C", 0.6667, 0.6667, 0.4689], ["C", 0.8333, 0.0, 0.4689], ["C", 0.6667, 0.1667, 0.4689], ["C", 0.8333, 0.5, 0.4689], ["C", 0.0, 0.8333, 0.4689], ["C", 0.0, 0.3333, 0.4689], ["Si", 0.1667, 0.6667, 0.4282], ["Si", 0.3333, 0.0, 0.4282], ["Si", 0.1667, 0.1667, 0.4282], ["Si", 0.3333, 0.5, 0.4282], ["Si", 0.5, 0.8333, 0.4282], ["Si", 0.5, 0.3333, 0.4282], ["Si", 0.6667, 0.6667, 0.4282], ["Si", 0.8333, 0.0, 0.4282], ["Si", 0.6667, 0.1667, 0.4282], ["Si", 0.8333, 0.5, 0.4282], ["Si", 0.0, 0.8333, 0.4282], ["Si", 0.0, 0.3333, 0.4282], ["C", 1.0, 0.5, 0.4148], ["C", 0.1667, 0.8333, 0.4148], ["C", 0.0, 0.0, 0.4148], ["C", 0.1667, 0.3333, 0.4148], ["C", 0.3333, 0.6667, 0.4148], ["C", 0.3333, 0.1667, 0.4148], ["C", 0.5, 0.5, 0.4148], ["C", 0.6667, 0.8333, 0.4148], ["C", 0.5, 1.0, 0.4148], ["C", 0.6667, 0.3333, 0.4148], ["C", 0.8333, 0.6667, 0.4148], ["C", 0.8333, 0.1667, 0.4148], ["Si", 1.0, 0.5, 0.3739], ["Si", 0.1667, 0.8333, 0.3739], ["Si", 0.0, 0.0, 0.3739], ["Si", 0.1667, 0.3333, 0.3739], ["Si", 0.3333, 0.6667, 0.3739], ["Si", 0.3333, 0.1667, 0.3739], ["Si", 0.5, 0.5, 0.3739], ["Si", 0.6667, 0.8333, 0.3739], ["Si", 0.5, 1.0, 0.3739], ["Si", 0.6667, 0.3333, 0.3739], ["Si", 0.8333, 0.6667, 0.3739], ["Si", 0.8333, 0.1667, 0.3739], ["C", 0.1667, 0.6667, 0.3603], ["C", 0.3333, 0.0, 0.3603], ["C", 0.1667, 0.1667, 0.3603], ["C", 0.3333, 0.5, 0.3603], ["C", 0.5, 0.8333, 0.3603], ["C", 0.5, 0.3333, 0.3603], ["C", 0.6667, 0.6667, 0.3603], ["C", 0.8333, 0.0, 0.3603], ["C", 0.6667, 0.1667, 0.3603], ["C", 0.8333, 0.5, 0.3603], ["C", 0.0, 0.8333, 0.3603], ["C", 0.0, 0.3333, 0.3603], ["H", 0.1667, 0.6667, 0.3372], ["H", 0.3333, 0.0, 0.3372], ["H", 0.1667, 0.1667, 0.3372], ["H", 0.3333, 0.5, 0.3372], ["H", 0.5, 0.8333, 0.3372], ["H", 0.5, 0.3333, 0.3372], ["H", 0.6667, 0.6667, 0.3372], ["H", 0.8333, 0.0, 0.3372], ["H", 0.6667, 0.1667, 0.3372], ["H", 0.8333, 0.5, 0.3372], ["H", 0.0, 0.8333, 0.3372], ["H", 0.0, 0.3333, 0.3372], ["Si", 0.002, 0.5013, 0.9991], ["Si", 0.165, 0.8319, 0.9981], ["Si", 0.9969, 0.9993, 0.9987], ["Si", 0.1617, 0.3333, 0.0003], ["Si", 0.3359, 0.6754, 0.0008], ["Si", 0.3211, 0.1588, 0.0001], ["Si", 0.4963, 0.4997, 0.9959], ["Si", 0.664, 0.8321, 0.9998], ["Si", 0.4979, 0.0099, 0.0005], ["Si", 0.6704, 0.338, 0.0003], ["Si", 0.8326, 0.6679, 0.9981], ["Si", 0.83, 0.1681, 0.9989], ["C", 0.1657, 0.668, 0.0138], ["C", 0.3276, 0.9975, 0.0144], ["C", 0.1603, 0.1659, 0.0141], ["C", 0.3325, 0.5025, 0.0127], ["C", 0.5022, 0.841, 0.0141], ["C", 0.4957, 0.3312, 0.0121], ["C", 0.6642, 0.6646, 0.0127], ["C", 0.8314, 0.0003, 0.013], ["C", 0.6673, 0.1708, 0.0142], ["C", 0.836, 0.5044, 0.0134], ["C", 0.9986, 0.8341, 0.0127], ["C", 0.9963, 0.3335, 0.0141], ["Si", 0.1662, 0.6669, 0.054], ["Si", 0.332, 0.9991, 0.0542], ["Si", 0.1653, 0.1662, 0.0542], ["Si", 0.3337, 0.5004, 0.0535], ["Si", 0.5006, 0.8349, 0.0542], ["Si", 0.4991, 0.3332, 0.0531], ["Si", 0.6661, 0.6657, 0.0533], ["Si", 0.8333, 0.0001, 0.0537], ["Si", 0.667, 0.1674, 0.0543], ["Si", 0.8341, 0.5012, 0.0538], ["Si", 0.9997, 0.8334, 0.0534], ["Si", 0.9991, 0.3334, 0.0541], ["C", 0.1667, 0.5, 0.0678], ["C", 0.3333, 0.8333, 0.0678], ["C", 0.1667, 1.0, 0.0678], ["C", 0.3333, 0.3333, 0.0678], ["C", 0.5, 0.6667, 0.0678], ["C", 0.5, 0.1667, 0.0678], ["C", 0.6667, 0.5, 0.0678], ["C", 0.8333, 0.8333, 0.0678], ["C", 0.6667, 1.0, 0.0678], ["C", 0.8333, 0.3333, 0.0678], ["C", 0.0, 0.6667, 0.0678], ["C", 0.0, 0.1667, 0.0678], ["Si", 0.1667, 0.5, 0.1086], ["Si", 0.3333, 0.8333, 0.1086], ["Si", 0.1667, 1.0, 0.1086], ["Si", 0.3333, 0.3333, 0.1086], ["Si", 0.5, 0.6667, 0.1086], ["Si", 0.5, 0.1667, 0.1086], ["Si", 0.6667, 0.5, 0.1086], ["Si", 0.8333, 0.8333, 0.1086], ["Si", 0.6667, 1.0, 0.1086], ["Si", 0.8333, 0.3333, 0.1086], ["Si", 0.0, 0.6667, 0.1086], ["Si", 0.0, 0.1667, 0.1086], ["C", 0.1667, 0.6667, 0.1222], ["C", 0.3333, 0.0, 0.1222], ["C", 0.1667, 0.1667, 0.1222], ["C", 0.3333, 0.5, 0.1222], ["C", 0.5, 0.8333, 0.1222], ["C", 0.5, 0.3333, 0.1222], ["C", 0.6667, 0.6667, 0.1222], ["C", 0.8333, 0.0, 0.1222], ["C", 0.6667, 0.1667, 0.1222], ["C", 0.8333, 0.5, 0.1222], ["C", 0.0, 0.8333, 0.1222], ["C", 0.0, 0.3333, 0.1222], ["Si", 0.1667, 0.6667, 0.163], ["Si", 0.3333, 0.0, 0.163], ["Si", 0.1667, 0.1667, 0.163], ["Si", 0.3333, 0.5, 0.163], ["Si", 0.5, 0.8333, 0.163], ["Si", 0.5, 0.3333, 0.163], ["Si", 0.6667, 0.6667, 0.163], ["Si", 0.8333, 0.0, 0.163], ["Si", 0.6667, 0.1667, 0.163], ["Si", 0.8333, 0.5, 0.163], ["Si", 0.0, 0.8333, 0.163], ["Si", 0.0, 0.3333, 0.163], ["C", 1.0, 0.5, 0.1764], ["C", 0.1667, 0.8333, 0.1764], ["C", 0.0, 0.0, 0.1764], ["C", 0.1667, 0.3333, 0.1764], ["C", 0.3333, 0.6667, 0.1764], ["C", 0.3333, 0.1667, 0.1764], ["C", 0.5, 0.5, 0.1764], ["C", 0.6667, 0.8333, 0.1764], ["C", 0.5, 1.0, 0.1764], ["C", 0.6667, 0.3333, 0.1764], ["C", 0.8333, 0.6667, 0.1764], ["C", 0.8333, 0.1667, 0.1764], ["Si", 1.0, 0.5, 0.2173], ["Si", 0.1667, 0.8333, 0.2173], ["Si", 0.0, 0.0, 0.2173], ["Si", 0.1667, 0.3333, 0.2173], ["Si", 0.3333, 0.6667, 0.2173], ["Si", 0.3333, 0.1667, 0.2173], ["Si", 0.5, 0.5, 0.2173], ["Si", 0.6667, 0.8333, 0.2173], ["Si", 0.5, 1.0, 0.2173], ["Si", 0.6667, 0.3333, 0.2173], ["Si", 0.8333, 0.6667, 0.2173], ["Si", 0.8333, 0.1667, 0.2173], ["C", 0.1667, 0.6667, 0.2309], ["C", 0.3333, 0.0, 0.2309], ["C", 0.1667, 0.1667, 0.2309], ["C", 0.3333, 0.5, 0.2309], ["C", 0.5, 0.8333, 0.2309], ["C", 0.5, 0.3333, 0.2309], ["C", 0.6667, 0.6667, 0.2309], ["C", 0.8333, 0.0, 0.2309], ["C", 0.6667, 0.1667, 0.2309], ["C", 0.8333, 0.5, 0.2309], ["C", 0.0, 0.8333, 0.2309], ["C", 0.0, 0.3333, 0.2309], ["H", 0.1667, 0.6667, 0.254], ["H", 0.3333, 0.0, 0.254], ["H", 0.1667, 0.1667, 0.254], ["H", 0.3333, 0.5, 0.254], ["H", 0.5, 0.8333, 0.254], ["H", 0.5, 0.3333, 0.254], ["H", 0.6667, 0.6667, 0.254], ["H", 0.8333, 0.0, 0.254], ["H", 0.6667, 0.1667, 0.254], ["H", 0.8333, 0.5, 0.254], ["H", 0.0, 0.8333, 0.254], ["H", 0.0, 0.3333, 0.254], ["O", 0.8416, 0.6676, 0.9086], ["Tb", 0.6182, 0.4393, 0.7221], ["Tb", 0.8527, 0.4793, 0.9294], ["Tb", 0.6441, 0.6672, 0.9292], ["Tb", 0.5117, 0.1738, 0.6566], ["Ge", 0.7439, 0.019, 0.8861], ["O", 0.9935, 0.9966, 0.963], ["Ge", 0.1792, 0.1529, 0.7975], ["O", 0.1591, 0.8268, 0.9633], ["O", 0.7696, 0.9984, 0.6923], ["O", 0.3788, 0.1818, 0.8583], ["Tb", 0.9509, 0.1452, 0.6556], ["Tb", 0.0246, 0.8516, 0.9325], ["O", 0.7711, 0.9267, 0.9149], ["N", 0.8099, 0.9768, 0.7937], ["O", 0.8235, 0.1863, 0.6261], ["O", 0.4205, 0.6939, 0.9118], ["N", 0.3486, 0.4048, 0.7316], ["O", 0.4425, 0.2834, 0.6887], ["O", 0.1469, 0.3276, 0.9657], ["Tb", 0.2682, 0.1393, 0.7195], ["N", 0.4941, 0.4947, 0.9592], ["O", 0.6535, 0.6387, 0.8198], ["O", 0.3061, 0.8117, 0.7428], ["O", 0.6048, 0.5529, 0.7641], ["N", 0.1549, 0.3373, 0.6302], ["O", 0.4998, 0.0108, 0.6253], ["O", 0.3132, 0.5052, 0.853], ["O", 0.7572, 0.4007, 0.7932], ["O", 0.3433, 0.1814, 0.6284], ["Ge", 0.4007, 0.4462, 0.7683], ["N", 0.3717, 0.3189, 0.7974], ["O", 0.7057, 0.324, 0.6927], ["Ge", 0.9065, 0.0653, 0.7608], ["O", 0.8361, 0.671, 0.9626], ["N", 0.8422, 0.6603, 0.6332], ["Ge", 0.7913, 0.3532, 0.8288], ["O", 0.87, 0.5694, 0.745], ["N", 0.9638, 0.7432, 0.8317], ["O", 0.3467, 0.6999, 0.9663], ["O", 0.4964, 0.0317, 0.9661], ["O", 0.5626, 0.9906, 0.8927], ["O", 0.1236, 0.5236, 0.7328], ["Tb", 0.8556, 0.4533, 0.6576], ["Tb", 0.3278, 0.3522, 0.6584], ["Tb", 0.2175, 0.5213, 0.9363], ["O", 0.0114, 0.5022, 0.9641], ["N", 0.6735, 0.1579, 0.8283], ["Tb", 0.6583, 0.6684, 0.6544], ["O", 0.1417, 0.1908, 0.6881], ["O", 0.1877, 0.8444, 0.6261], ["O", 0.5894, 0.6209, 0.8793], ["O", 0.5335, 0.2202, 0.7449], ["O", 0.1301, 0.9227, 0.7028], ["O", 0.4984, 0.0094, 0.6861], ["Tb", 0.6644, 0.1284, 0.717], ["O", 0.0767, 0.6499, 0.79], ["O", 0.336, 0.6895, 0.6245], ["Tb", 0.9812, 0.161, 0.9348], ["O", 0.8675, 0.2025, 0.8915], ["Tb", 0.0882, 0.3901, 0.8733], ["Tb", 0.5233, 0.8884, 0.9394], ["N", 0.6707, 0.8447, 0.6304], ["Tb", 0.1889, 0.9651, 0.8473], ["Tb", 0.0875, 0.7204, 0.7227], ["Tb", 0.5106, 0.2073, 0.7913], ["Ge", 0.7073, 0.0079, 0.8215], ["Tb", 0.9532, 0.4373, 0.7656], ["O", 0.0066, 0.9996, 0.6288], ["O", 0.3746, 0.6003, 0.7771], ["Tb", 0.5704, 0.1911, 0.8738], ["O", 0.6002, 0.8246, 0.738], ["N", 0.7314, 0.9234, 0.8539], ["Tb", 0.8215, 0.7599, 0.8654], ["O", 0.2965, 0.1392, 0.9658], ["O", 0.499, 0.494, 0.6269], ["Tb", 0.8175, 0.6294, 0.7913], ["O", 0.3167, 0.0077, 0.7998], ["O", 0.5211, 0.8625, 0.8128], ["N", 0.3912, 0.6117, 0.6783], ["O", 0.0466, 0.6467, 0.6783], ["Tb", 0.0467, 0.8424, 0.6568], ["O", 0.6332, 0.3329, 0.9091], ["O", 0.0545, 0.5186, 0.9049], ["Tb", 0.4975, 0.8497, 0.6555], ["Tb", 0.4807, 0.2935, 0.9438], ["Tb", 0.3746, 0.6501, 0.7253], ["Tb", 0.0894, 0.3131, 0.7189], ["Tb", 0.4558, 0.7256, 0.8661], ["O", 0.8278, 0.1666, 0.9641], ["Tb", 0.1751, 0.5422, 0.6559], ["O", 0.7425, 0.7126, 0.7013], ["O", 0.6696, 0.3368, 0.6267], ["O", 0.6543, 0.8237, 0.9648], ["Tb", 0.4782, 0.4402, 0.8463], ["O", 0.9904, 0.3464, 0.6795], ["O", 0.6834, 0.3499, 0.9655], ["Ge", 0.7705, 0.876, 0.7192], ["O", 0.0105, 0.5087, 0.6236], ["O", 0.1631, 0.324, 0.9094], ["N", 0.9825, 0.4477, 0.8339], ["O", 0.6775, 0.3998, 0.8481], ["Ge", 0.0583, 0.6442, 0.8299], ["N", 0.1071, 0.1393, 0.7605], ["O", 0.2392, 0.7655, 0.8418], ["Tb", 0.6068, 0.7538, 0.7847], ["N", 0.8764, 0.2107, 0.7474], ["O", 0.0591, 0.9302, 0.8857], ["Tb", 0.313, 0.807, 0.7889]]}, "structure_after_r2scan": {"lattice_angstrom": [[9.228, 5.328, 0.0], [-9.228, 5.328, 0.0], [0.0, 0.0, 46.355]], "sites_fractional": [["Si", 0.0059, 0.5032, 0.5892], ["Si", 0.1742, 0.8349, 0.5917], ["Si", 0.0048, 0.9985, 0.593], ["Si", 0.1658, 0.3338, 0.5933], ["Si", 0.3377, 0.6701, 0.5902], ["Si", 0.3362, 0.1681, 0.5926], ["Si", 0.5001, 0.498, 0.5915], ["Si", 0.6739, 0.8363, 0.594], ["Si", 0.5032, 0.0003, 0.5906], ["Si", 0.668, 0.3339, 0.5918], ["Si", 0.8391, 0.6662, 0.5951], ["Si", 0.8333, 0.1722, 0.5922], ["C", 0.1704, 0.6688, 0.5764], ["C", 0.3359, 0.0018, 0.5775], ["C", 0.168, 0.1653, 0.5785], ["C", 0.3332, 0.4992, 0.5779], ["C", 0.5047, 0.8343, 0.5772], ["C", 0.501, 0.3325, 0.5777], ["C", 0.6689, 0.6653, 0.5789], ["C", 0.8377, 0.0032, 0.5792], ["C", 0.6667, 0.1674, 0.5772], ["C", 0.8339, 0.4985, 0.5777], ["C", 0.0021, 0.831, 0.5786], ["C", 0.9989, 0.3325, 0.5767], ["Si", 0.1677, 0.6677, 0.5365], ["Si", 0.3339, 0.0009, 0.5371], ["Si", 0.1672, 0.167, 0.5376], ["Si", 0.3333, 0.4998, 0.5373], ["Si", 0.5019, 0.8338, 0.537], ["Si", 0.5004, 0.3332, 0.5372], ["Si", 0.6679, 0.6671, 0.5378], ["Si", 0.8343, 0.0009, 0.5379], ["Si", 0.6671, 0.1673, 0.5369], ["Si", 0.8333, 0.5007, 0.5371], ["Si", 0.0002, 0.8329, 0.5377], ["Si", 0.0005, 0.3331, 0.5367], ["C", 0.1667, 0.5, 0.5234], ["C", 0.3333, 0.8333, 0.5234], ["C", 0.1667, 1.0, 0.5234], ["C", 0.3333, 0.3333, 0.5234], ["C", 0.5, 0.6667, 0.5234], ["C", 0.5, 0.1667, 0.5234], ["C", 0.6667, 0.5, 0.5234], ["C", 0.8333, 0.8333, 0.5234], ["C", 0.6667, 1.0, 0.5234], ["C", 0.8333, 0.3333, 0.5234], ["C", 0.0, 0.6667, 0.5234], ["C", 0.0, 0.1667, 0.5234], ["Si", 0.1667, 0.5, 0.4826], ["Si", 0.3333, 0.8333, 0.4826], ["Si", 0.1667, 1.0, 0.4826], ["Si", 0.3333, 0.3333, 0.4826], ["Si", 0.5, 0.6667, 0.4826], ["Si", 0.5, 0.1667, 0.4826], ["Si", 0.6667, 0.5, 0.4826], ["Si", 0.8333, 0.8333, 0.4826], ["Si", 0.6667, 1.0, 0.4826], ["Si", 0.8333, 0.3333, 0.4826], ["Si", 0.0, 0.6667, 0.4826], ["Si", 0.0, 0.1667, 0.4826], ["C", 0.1667, 0.6667, 0.4689], ["C", 0.3333, 0.0, 0.4689], ["C", 0.1667, 0.1667, 0.4689], ["C", 0.3333, 0.5, 0.4689], ["C", 0.5, 0.8333, 0.4689], ["C", 0.5, 0.3333, 0.4689], ["C", 0.6667, 0.6667, 0.4689], ["C", 0.8333, 0.0, 0.4689], ["C", 0.6667, 0.1667, 0.4689], ["C", 0.8333, 0.5, 0.4689], ["C", 0.0, 0.8333, 0.4689], ["C", 0.0, 0.3333, 0.4689], ["Si", 0.1667, 0.6667, 0.4282], ["Si", 0.3333, 0.0, 0.4282], ["Si", 0.1667, 0.1667, 0.4282], ["Si", 0.3333, 0.5, 0.4282], ["Si", 0.5, 0.8333, 0.4282], ["Si", 0.5, 0.3333, 0.4282], ["Si", 0.6667, 0.6667, 0.4282], ["Si", 0.8333, 0.0, 0.4282], ["Si", 0.6667, 0.1667, 0.4282], ["Si", 0.8333, 0.5, 0.4282], ["Si", 0.0, 0.8333, 0.4282], ["Si", 0.0, 0.3333, 0.4282], ["C", 1.0, 0.5, 0.4148], ["C", 0.1667, 0.8333, 0.4148], ["C", 0.0, 0.0, 0.4148], ["C", 0.1667, 0.3333, 0.4148], ["C", 0.3333, 0.6667, 0.4148], ["C", 0.3333, 0.1667, 0.4148], ["C", 0.5, 0.5, 0.4148], ["C", 0.6667, 0.8333, 0.4148], ["C", 0.5, 1.0, 0.4148], ["C", 0.6667, 0.3333, 0.4148], ["C", 0.8333, 0.6667, 0.4148], ["C", 0.8333, 0.1667, 0.4148], ["Si", 1.0, 0.5, 0.3739], ["Si", 0.1667, 0.8333, 0.3739], ["Si", 0.0, 0.0, 0.3739], ["Si", 0.1667, 0.3333, 0.3739], ["Si", 0.3333, 0.6667, 0.3739], ["Si", 0.3333, 0.1667, 0.3739], ["Si", 0.5, 0.5, 0.3739], ["Si", 0.6667, 0.8333, 0.3739], ["Si", 0.5, 1.0, 0.3739], ["Si", 0.6667, 0.3333, 0.3739], ["Si", 0.8333, 0.6667, 0.3739], ["Si", 0.8333, 0.1667, 0.3739], ["C", 0.1667, 0.6667, 0.3603], ["C", 0.3333, 0.0, 0.3603], ["C", 0.1667, 0.1667, 0.3603], ["C", 0.3333, 0.5, 0.3603], ["C", 0.5, 0.8333, 0.3603], ["C", 0.5, 0.3333, 0.3603], ["C", 0.6667, 0.6667, 0.3603], ["C", 0.8333, 0.0, 0.3603], ["C", 0.6667, 0.1667, 0.3603], ["C", 0.8333, 0.5, 0.3603], ["C", 0.0, 0.8333, 0.3603], ["C", 0.0, 0.3333, 0.3603], ["H", 0.1667, 0.6667, 0.3372], ["H", 0.3333, 0.0, 0.3372], ["H", 0.1667, 0.1667, 0.3372], ["H", 0.3333, 0.5, 0.3372], ["H", 0.5, 0.8333, 0.3372], ["H", 0.5, 0.3333, 0.3372], ["H", 0.6667, 0.6667, 0.3372], ["H", 0.8333, 0.0, 0.3372], ["H", 0.6667, 0.1667, 0.3372], ["H", 0.8333, 0.5, 0.3372], ["H", 0.0, 0.8333, 0.3372], ["H", 0.0, 0.3333, 0.3372], ["Si", 0.002, 0.5009, 0.9984], ["Si", 0.1659, 0.8324, 0.998], ["Si", 0.9985, 0.9987, 0.999], ["Si", 0.1618, 0.3313, 0.0004], ["Si", 0.3351, 0.6741, 0.0003], ["Si", 0.3236, 0.1596, 0.0002], ["Si", 0.4963, 0.4987, 0.9963], ["Si", 0.6645, 0.832, 0.9996], ["Si", 0.4975, 0.0084, 1.0], ["Si", 0.6682, 0.3379, 0.9994], ["Si", 0.8318, 0.6688, 0.9984], ["Si", 0.8306, 0.1682, 0.9982], ["C", 0.1643, 0.6659, 0.0137], ["C", 0.3276, 0.9961, 0.0144], ["C", 0.1608, 0.1645, 0.0142], ["C", 0.3297, 0.5003, 0.0128], ["C", 0.5007, 0.8384, 0.0138], ["C", 0.4949, 0.3296, 0.0127], ["C", 0.6619, 0.6631, 0.0129], ["C", 0.8308, 0.9991, 0.0127], ["C", 0.666, 0.1695, 0.0136], ["C", 0.834, 0.5024, 0.0129], ["C", 0.9978, 0.8323, 0.0131], ["C", 0.9949, 0.3319, 0.0138], ["Si", 0.1666, 0.667, 0.054], ["Si", 0.3324, 0.9993, 0.0543], ["Si", 0.1658, 0.1663, 0.0543], ["Si", 0.334, 0.5006, 0.0537], ["Si", 0.5008, 0.8351, 0.0541], ["Si", 0.4996, 0.3336, 0.0536], ["Si", 0.6661, 0.666, 0.0536], ["Si", 0.8335, 0.0005, 0.0536], ["Si", 0.6674, 0.1679, 0.054], ["Si", 0.8344, 0.5011, 0.0536], ["Si", 0.0003, 0.8336, 0.0537], ["Si", 0.9993, 0.3335, 0.054], ["C", 0.1667, 0.5, 0.0678], ["C", 0.3333, 0.8333, 0.0678], ["C", 0.1667, 1.0, 0.0678], ["C", 0.3333, 0.3333, 0.0678], ["C", 0.5, 0.6667, 0.0678], ["C", 0.5, 0.1667, 0.0678], ["C", 0.6667, 0.5, 0.0678], ["C", 0.8333, 0.8333, 0.0678], ["C", 0.6667, 1.0, 0.0678], ["C", 0.8333, 0.3333, 0.0678], ["C", 0.0, 0.6667, 0.0678], ["C", 0.0, 0.1667, 0.0678], ["Si", 0.1667, 0.5, 0.1086], ["Si", 0.3333, 0.8333, 0.1086], ["Si", 0.1667, 1.0, 0.1086], ["Si", 0.3333, 0.3333, 0.1086], ["Si", 0.5, 0.6667, 0.1086], ["Si", 0.5, 0.1667, 0.1086], ["Si", 0.6667, 0.5, 0.1086], ["Si", 0.8333, 0.8333, 0.1086], ["Si", 0.6667, 1.0, 0.1086], ["Si", 0.8333, 0.3333, 0.1086], ["Si", 0.0, 0.6667, 0.1086], ["Si", 0.0, 0.1667, 0.1086], ["C", 0.1667, 0.6667, 0.1222], ["C", 0.3333, 0.0, 0.1222], ["C", 0.1667, 0.1667, 0.1222], ["C", 0.3333, 0.5, 0.1222], ["C", 0.5, 0.8333, 0.1222], ["C", 0.5, 0.3333, 0.1222], ["C", 0.6667, 0.6667, 0.1222], ["C", 0.8333, 0.0, 0.1222], ["C", 0.6667, 0.1667, 0.1222], ["C", 0.8333, 0.5, 0.1222], ["C", 0.0, 0.8333, 0.1222], ["C", 0.0, 0.3333, 0.1222], ["Si", 0.1667, 0.6667, 0.163], ["Si", 0.3333, 0.0, 0.163], ["Si", 0.1667, 0.1667, 0.163], ["Si", 0.3333, 0.5, 0.163], ["Si", 0.5, 0.8333, 0.163], ["Si", 0.5, 0.3333, 0.163], ["Si", 0.6667, 0.6667, 0.163], ["Si", 0.8333, 0.0, 0.163], ["Si", 0.6667, 0.1667, 0.163], ["Si", 0.8333, 0.5, 0.163], ["Si", 0.0, 0.8333, 0.163], ["Si", 0.0, 0.3333, 0.163], ["C", 1.0, 0.5, 0.1764], ["C", 0.1667, 0.8333, 0.1764], ["C", 0.0, 0.0, 0.1764], ["C", 0.1667, 0.3333, 0.1764], ["C", 0.3333, 0.6667, 0.1764], ["C", 0.3333, 0.1667, 0.1764], ["C", 0.5, 0.5, 0.1764], ["C", 0.6667, 0.8333, 0.1764], ["C", 0.5, 1.0, 0.1764], ["C", 0.6667, 0.3333, 0.1764], ["C", 0.8333, 0.6667, 0.1764], ["C", 0.8333, 0.1667, 0.1764], ["Si", 1.0, 0.5, 0.2173], ["Si", 0.1667, 0.8333, 0.2173], ["Si", 0.0, 0.0, 0.2173], ["Si", 0.1667, 0.3333, 0.2173], ["Si", 0.3333, 0.6667, 0.2173], ["Si", 0.3333, 0.1667, 0.2173], ["Si", 0.5, 0.5, 0.2173], ["Si", 0.6667, 0.8333, 0.2173], ["Si", 0.5, 1.0, 0.2173], ["Si", 0.6667, 0.3333, 0.2173], ["Si", 0.8333, 0.6667, 0.2173], ["Si", 0.8333, 0.1667, 0.2173], ["C", 0.1667, 0.6667, 0.2309], ["C", 0.3333, 0.0, 0.2309], ["C", 0.1667, 0.1667, 0.2309], ["C", 0.3333, 0.5, 0.2309], ["C", 0.5, 0.8333, 0.2309], ["C", 0.5, 0.3333, 0.2309], ["C", 0.6667, 0.6667, 0.2309], ["C", 0.8333, 0.0, 0.2309], ["C", 0.6667, 0.1667, 0.2309], ["C", 0.8333, 0.5, 0.2309], ["C", 0.0, 0.8333, 0.2309], ["C", 0.0, 0.3333, 0.2309], ["H", 0.1667, 0.6667, 0.254], ["H", 0.3333, 0.0, 0.254], ["H", 0.1667, 0.1667, 0.254], ["H", 0.3333, 0.5, 0.254], ["H", 0.5, 0.8333, 0.254], ["H", 0.5, 0.3333, 0.254], ["H", 0.6667, 0.6667, 0.254], ["H", 0.8333, 0.0, 0.254], ["H", 0.6667, 0.1667, 0.254], ["H", 0.8333, 0.5, 0.254], ["H", 0.0, 0.8333, 0.254], ["H", 0.0, 0.3333, 0.254], ["O", 0.8394, 0.6347, 0.9097], ["Tb", 0.6184, 0.4193, 0.722], ["Tb", 0.8488, 0.446, 0.9276], ["Tb", 0.6484, 0.6575, 0.9298], ["Tb", 0.5066, 0.1582, 0.6567], ["Ge", 0.7573, 0.9898, 0.8857], ["O", 0.9968, 0.9927, 0.9636], ["Ge", 0.1732, 0.1196, 0.7971], ["O", 0.1584, 0.824, 0.9634], ["O", 0.7477, 0.954, 0.6906], ["O", 0.3838, 0.1505, 0.8561], ["Tb", 0.9372, 0.1138, 0.6554], ["Tb", 0.0142, 0.8355, 0.9327], ["O", 0.7982, 0.9064, 0.9144], ["N", 0.8093, 0.9421, 0.793], ["O", 0.8263, 0.188, 0.627], ["O", 0.4279, 0.6761, 0.9118], ["N", 0.3394, 0.3765, 0.7314], ["O", 0.4415, 0.2709, 0.6886], ["O", 0.1459, 0.3209, 0.9659], ["Tb", 0.2687, 0.1144, 0.7199], ["N", 0.4874, 0.4873, 0.9598], ["O", 0.6505, 0.6033, 0.8206], ["O", 0.3059, 0.7856, 0.7424], ["O", 0.5966, 0.5185, 0.7644], ["N", 0.1483, 0.3257, 0.6295], ["O", 0.5042, 0.9991, 0.6255], ["O", 0.319, 0.4793, 0.8525], ["O", 0.7542, 0.3715, 0.7933], ["O", 0.3422, 0.1743, 0.628], ["Ge", 0.3924, 0.4148, 0.7683], ["N", 0.3644, 0.2872, 0.7973], ["O", 0.697, 0.2873, 0.6931], ["Ge", 0.9029, 0.0353, 0.7605], ["O", 0.8301, 0.675, 0.9633], ["N", 0.8414, 0.6559, 0.632], ["Ge", 0.7956, 0.3218, 0.8283], ["O", 0.8628, 0.536, 0.7447], ["N", 0.9632, 0.7071, 0.8315], ["O", 0.3423, 0.6912, 0.9657], ["O", 0.4937, 0.0237, 0.9655], ["O", 0.5761, 0.9617, 0.8921], ["O", 0.1184, 0.496, 0.7317], ["Tb", 0.8541, 0.4124, 0.6585], ["Tb", 0.3211, 0.3347, 0.6587], ["Tb", 0.2256, 0.5075, 0.9353], ["O", 0.0099, 0.4981, 0.9636], ["N", 0.6777, 0.127, 0.8273], ["Tb", 0.6546, 0.6505, 0.655], ["O", 0.1341, 0.1603, 0.6866], ["O", 0.1896, 0.8376, 0.6263], ["O", 0.5888, 0.5896, 0.8806], ["O", 0.5193, 0.1874, 0.7449], ["O", 0.1279, 0.8973, 0.7032], ["O", 0.4817, 0.9867, 0.6863], ["Tb", 0.6428, 0.0926, 0.7193], ["O", 0.077, 0.6238, 0.7885], ["O", 0.3392, 0.6811, 0.625], ["Tb", 0.9845, 0.1514, 0.935], ["O", 0.8763, 0.1753, 0.8904], ["Tb", 0.0962, 0.3605, 0.8721], ["Tb", 0.5178, 0.876, 0.9391], ["N", 0.68, 0.8383, 0.6305], ["Tb", 0.1891, 0.9304, 0.8465], ["Tb", 0.0826, 0.6934, 0.7234], ["Tb", 0.5057, 0.1793, 0.7921], ["Ge", 0.7126, 0.9776, 0.8216], ["Tb", 0.9493, 0.4058, 0.7659], ["O", 0.011, 0.99, 0.6283], ["O", 0.3682, 0.5707, 0.7773], ["Tb", 0.5737, 0.1575, 0.873], ["O", 0.5938, 0.797, 0.7388], ["N", 0.7403, 0.8928, 0.8536], ["Tb", 0.8245, 0.7249, 0.8657], ["O", 0.3011, 0.1385, 0.966], ["O", 0.4936, 0.4852, 0.6267], ["Tb", 0.8178, 0.6018, 0.791], ["O", 0.3126, 0.9758, 0.7993], ["O", 0.523, 0.8316, 0.8142], ["N", 0.3927, 0.5918, 0.6778], ["O", 0.0386, 0.6224, 0.6782], ["Tb", 0.0453, 0.8264, 0.6575], ["O", 0.6271, 0.296, 0.9086], ["O", 0.0547, 0.4836, 0.904], ["Tb", 0.5034, 0.8394, 0.6565], ["Tb", 0.4691, 0.2865, 0.9402], ["Tb", 0.3691, 0.6219, 0.7258], ["Tb", 0.0837, 0.283, 0.7186], ["Tb", 0.4646, 0.7015, 0.8653], ["O", 0.8288, 0.1667, 0.9632], ["Tb", 0.1767, 0.5348, 0.6564], ["O", 0.7265, 0.6726, 0.7023], ["O", 0.6668, 0.3295, 0.6272], ["O", 0.6537, 0.8212, 0.9645], ["Tb", 0.4808, 0.4098, 0.847], ["O", 0.9917, 0.3246, 0.6784], ["O", 0.6713, 0.3479, 0.9645], ["Ge", 0.7606, 0.8435, 0.7194], ["O", 0.0121, 0.5034, 0.6237], ["O", 0.1796, 0.3032, 0.9095], ["N", 0.9886, 0.4143, 0.8312], ["O", 0.6869, 0.3706, 0.849], ["Ge", 0.0594, 0.6106, 0.8287], ["N", 0.1027, 0.1069, 0.7598], ["O", 0.2405, 0.7328, 0.8409], ["Tb", 0.603, 0.7197, 0.7855], ["N", 0.87, 0.1776, 0.7465], ["O", 0.0582, 0.8952, 0.8848], ["Tb", 0.315, 0.7765, 0.7889]]}, "definitions": "The barrier for holes is the channel's valence edge less the insulator's, and that for electrons is the insulator's conduction edge less the channel's. By our own rule, the glass's valence edge passes over one filled level for every 20 anions, which in oxides usually puts it 0.2 to 0.7 eV under the highest, and with nitrogen can put it further. Its conduction edge passes over up to as many empty levels that are spread over fewer than ten atoms.", "notes_on_the_results": {"why_null": "Most of this design's stacks have no gap, so charge can cross their interfaces and pin the line-up. The mean barriers are left null, as are those of each stack with no gap."}, "run_times": ["r²SCAN and HSE06 on the channel's crystal in our DFT code (8 atoms): 8 s on 16 vCPUs (Intel Xeon).", "melt, quench and vibrations of the glass with PET-MAD, 6 runs (98 atoms): 999 to 2,184 s each on 4 vCPUs (AMD EPYC, Intel Xeon).", "r²SCAN relaxation of the glass in our DFT code, 6 runs (98 atoms): 214 to 774 s each on 16 vCPUs (AMD EPYC, Intel Xeon).", "levels of the glass in our DFT code, once with HSE06 and twice with dielectric-dependent PBE0, 6 runs (98 atoms): 334 to 624 s each on 16 vCPUs (Intel Xeon).", "melt and quench of the insulator on the channel with PET-MAD, 10 runs (277 atoms): 549 to 6,176 s each on 16 vCPUs (AMD EPYC, Intel Xeon).", "r²SCAN relaxation of the stack in our DFT code, 10 runs (373 atoms): 424 to 878 s each on 16 vCPUs (AMD EPYC, Intel Xeon)."]}